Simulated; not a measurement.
{"formula": "C11H18N4O2S2", "space_group": "P-1", "property": "spin–orbit splittings at the band edges", "method": {"name": "r²SCAN with spin–orbit coupling", "program": "dft", "known_error": "In our tests on 11 semiconductors with no atom heavier than tellurium, r²SCAN's split-off energies were typically 5% under the measured ones (in Carrier and Wei, arXiv:cond-mat/0403409), while its gaps are usually too narrow, and its spin splittings have had only one test against measurement (Sakano et al., arXiv:1205.3005)."}, "notes": ["The bands, and so the gap, were made self-consistent with spin–orbit coupling, with no atom moved.", "The crystal has an inversion, which with time reversal keeps every level twofold, so no band's spins are split.", "Coordinates of k are in the reciprocal axes of the conventional cell.", "The remaining notes are on the crystal's structure and ground state.", "In a crystal of molecules, the gap in r²SCAN+rVV10 was typically 35 to 45% narrower than by G₀W₀ in our tests."], "values": {"r²SCAN_gap_without_the_coupling_eV": 2.68, "r²SCAN_gap_with_the_coupling_eV": 2.68, "valence_top_at": "zone-boundary point k = (0, 0, 0.5)", "conduction_bottom_at": "near k = (0.21, 0.42, −0.04)", "valence_spin_splitting_meV": 0, "valence_spin_splitting_coefficient_α_eV_Å": 0, "conduction_spin_splitting_meV": 0, "conduction_spin_splitting_coefficient_α_eV_Å": 0}, "structure": {"cell": {"a": 7.933, "b": 9.023, "c": 9.999, "alpha": 81.01, "beta": 82.85, "gamma": 66.6}, "sites": [["C", "2i", 0.0021, 0.1024, 0.2922], ["C", "2i", 0.0203, 0.2212, 0.0478], ["C", "2i", 0.0745, 0.8408, 0.8452], ["C", "2i", 0.1293, 0.3337, 0.8501], ["C", "2i", 0.2101, 0.5968, 0.1127], ["C", "2i", 0.2571, 0.0486, 0.4222], ["C", "2i", 0.2632, 0.4187, 0.4269], ["C", "2i", 0.284, 0.64, 0.2287], ["C", "2i", 0.2879, 0.236, 0.9392], ["C", "2i", 0.2857, 0.108, 0.1825], ["C", "2i", 0.4705, 0.3652, 0.3976], ["H", "2i", 0.0373, 0.9698, 0.3136], ["H", "2i", 0.1032, 0.8423, 0.6287], ["H", "2i", 0.0909, 0.4654, 0.8459], ["H", "2i", 0.1575, 0.3006, 0.7474], ["H", "2i", 0.1679, 0.0825, 0.5137], ["H", "2i", 0.2079, 0.4748, 0.1392], ["H", "2i", 0.2044, 0.3631, 0.3659], ["H", "2i", 0.2288, 0.3872, 0.5337], ["H", "2i", 0.3037, 0.5942, 0.0227], ["H", "2i", 0.2852, 0.7614, 0.2019], ["H", "2i", 0.3007, 0.9165, 0.4204], ["H", "2i", 0.3347, 0.9795, 0.1635], ["H", "2i", 0.3696, 0.118, 0.9035], ["H", "2i", 0.3776, 0.2984, 0.9498], ["H", "2i", 0.3794, 0.0742, 0.4268], ["H", "2i", 0.4059, 0.1349, 0.1925], ["H", "2i", 0.4635, 0.6264, 0.5161], ["H", "2i", 0.4671, 0.7595, 0.6279], ["O", "2i", 0.2774, 0.9539, 0.76], ["O", "2i", 0.2805, 0.8628, 0.976], ["N", "2i", 0.0242, 0.7091, 0.0805], ["N", "2i", 0.1613, 0.1417, 0.3026], ["N", "2i", 0.1897, 0.2119, 0.0684], ["N", "2i", 0.2164, 0.8845, 0.8624], ["S", "2i", 0.1567, 0.6381, 0.3915], ["S", "2i", 0.4792, 0.5044, 0.7478]], "relaxed_in": "r²SCAN+rVV10", "starting_structure": "a measured one from the Crystallography Open Database"}, "ground_state": {"method": "r²SCAN+rVV10", "program": "dft", "energy_above_hull_meV_per_atom": 284, "magnetic_order": "none"}, "notes_on_the_results": {"notes": ["Without the coupling, neither edge is a threefold level that lies clear of the other bands, so no split-off energy is given.", "The remaining notes are on the crystal's structure and ground state.", "Its volume ends 7% smaller than in the measured structure from which it began. The calculation leaves out thermal and zero-point expansion."]}, "run_times": {"this_property": ["r²SCAN single point, 2 runs (74 atoms): 12 s (18 k-points) and 65 s (75 k-points) on 16 vCPUs (Intel Xeon).", "r²SCAN single point with band energies, 3 runs (74 atoms, 18 k-points): from 12 s (bands at 15 k-points) to 32 s (bands at 96 k-points) on 16 vCPUs, summing to 59 s.", "r²SCAN+SOC single point with band energies (74 atoms, 18 k-points, with a search for the band edges over many further k-points): 38 s on 16 vCPUs (Intel Xeon).", "Together these used 46 vCPU-minutes."]}}